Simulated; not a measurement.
{"formula": "Mn5Si3O12", "space_group": "C2/c", "property": "relaxed structure and ground state", "method": {"name": "r²SCAN", "program": "dft", "in_general": "The crystal is relaxed with density functional theory in a plane-wave PAW code, using r²SCAN, a meta-GGA functional, with spin. DFT starts from a learned potential's guess (PET-MAD or PET-OMat) where that lies near the starting structure, and from the starting structure too where the guess goes far. A few collinear magnetic orders are tried wherever a moment survives, and the relaxation keeps the starting symmetry unless such an order lowers it. All this is at 0 K, for perfectly ordered crystals, without zero-point energy, spin–orbit coupling, a Hubbard U or long-range dispersion forces."}, "caution": "Some of these results are doubtful; see the notes after them.", "values": {"volume_Å3_per_atom": 10.32, "density_g_per_cm3": 4.43, "formation_energy_eV_per_atom": -2.434, "cohesive_energy_eV_per_atom": 5.65, "band_gap_eV": 0.87, "least_direct_gap_eV": 0.87, "magnetic_order": "ferromagnetic", "net_spin_moment_μB_per_formula_unit": 23.0, "largest_atomic_spin_moment_μB": 4.34}, "structure": {"cell": {"a": 11.894, "b": 16.569, "c": 10.251, "beta": 125.19}, "sites": [["Mn", "4a", 0, 0, 0], ["Mn", "4b", 0, 0.5, 0], ["Mn", "4c", 0.25, 0.25, 0], ["Mn", "4d", 0.25, 0.25, 0.5], ["Mn", "4e", 0, 0.1231, 0.25], ["Mn", "4e", 0, 0.6271, 0.25], ["Mn", "8f", 0.0637, 0.3097, 0.1266], ["Mn", "8f", 0.1932, 0.0604, 0.8684], ["Si", "8f", 0.0697, 0.189, 0.6296], ["Si", "8f", 0.1878, 0.4335, 0.3857], ["Si", "8f", 0.2455, 0.1229, 0.2375], ["O", "8f", 0.0163, 0.0966, 0.6218], ["O", "8f", 0.0381, 0.2609, 0.9101], ["O", "8f", 0.0956, 0.4019, 0.6179], ["O", "8f", 0.1006, 0.2036, 0.4947], ["O", "8f", 0.1075, 0.4943, 0.9146], ["O", "8f", 0.1333, 0.3424, 0.3912], ["O", "8f", 0.1401, 0.0473, 0.1949], ["O", "8f", 0.1532, 0.0457, 0.4678], ["O", "8f", 0.1545, 0.4313, 0.2073], ["O", "8f", 0.1714, 0.1944, 0.2713], ["O", "8f", 0.2072, 0.192, 0.8151], ["O", "8f", 0.2338, 0.3546, 0.9037]], "relaxed_in": "r²SCAN", "starting_structure": "a measured one from the Crystallography Open Database", "before_relaxation": {"space_group": "Ia-3d", "cell": {"a": 11.801}, "sites": [["Mn", "16a", 0, 0, 0], ["Mn", "24c", 0.125, 0, 0.25], ["Si", "24d", 0.375, 0, 0.25], ["O", "96h", 0.0362, 0.0516, 0.6569]]}}, "measured": ["Measured at 298 K, in space group Ia-3d: a = 11.801 Å (Arlt et al., Physics and Chemistry of Minerals, 1998; COD 9006585). That crystal was made under high pressure. The relaxed volume is 0.5% larger. The relaxed crystal is less symmetric than the measured one: its cell's shape differs by strains of up to 0.9%, and its atoms are displaced by up to 0.20 Å."], "notes_on_the_results": {"notes": ["Relaxed Mn₅Si₃O₁₂: space group C2/c, 80 atoms in the primitive cell, 10.32 Å³ per atom, 4.43 g/cm³", "The crystal began in space group Ia-3d with 80 atoms in the primitive cell, and lost some of that symmetry.", "Neighbours: Mn1, Mn2 and Mn3 have 6 O at 1.88 to 2.17 Å [MnO₆ octahedron, uneven bonds, angles 87 to 93°]. Mn4 has 6 O (2 at 1.91, 2 at 1.93 and 2 at 2.17 Å) [MnO₆ octahedron, uneven bonds]. Mn5, Mn6, Mn7 and Mn8 have 8 O at 2.21 to 2.62 Å. Si1, Si2 and Si3 have 4 O at 1.62 to 1.66 Å [SiO₄ tetrahedron, angles 99 to 118°]. O1 and O3 have 1 Si at 1.64 to 1.65 Å and 3 Mn (1 at 1.95 to 1.97, 1 at 2.25 to 2.27 and 1 at 2.59 to 2.62 Å). O2, O8, O9 and O10 have 1 Si at 1.62 to 1.64 Å and 3 Mn at 2.13 to 2.35 Å. O4, O5, O6, O7, O11 and O12 have 1 Si at 1.64 to 1.66 Å and 3 Mn (1 at 1.88 to 1.95 and 2 at 2.28 to 2.46 Å). The shortest Mn–Si distance is 2.92 Å, Mn–Mn 3.23 Å and Si–Si 3.59 Å.", "Formation energy: −2.434 eV per atom, from antiferromagnetic δ-Mn (space group Im-3m, lower in r²SCAN than its usual form), Si (space group Fd-3m) and O₂ molecules.", "Magnetism: undecided, since an order that lay near or below parallel spins in rougher runs has no final run on this structure. The results here are for the lowest that has one, which is ferromagnetic, with a net moment of 23.00 μB per formula unit (μ₀M = 1.299 T). The moments within atomic spheres, whose radii are about 0.4 of each atom's shortest bond and so grow with it, are Mn3 3.32, Mn1 3.28, Mn4 3.30, Mn2 3.33, Mn8 4.30, Mn5 4.34, Mn7 4.29, Mn6 4.34, O1 0.05, O10 0.10, O9 0.10, O3 0.04, O11 0.04, O12 0.05, O6 0.05, O7 0.05, O4 0.05, O2 0.10, O8 0.10, O5 0.05 μB.", "This is the lowest state found from 87 collinear starts. On the structure to which parallel spins first relaxed, rougher runs with fewer k-points give the states these energies in meV per Mn, by the share of Mn–Mn pairs that are opposed: 1/4 at 3.30 Å, half at 3.61 Å and 3/8 at 5.11 Å, −2.9; 1/3 at 3.30 Å, 2/3 at 3.61 Å and half at 5.11 Å, −2.5; 1/3 at 3.30 Å, 7/12 at 3.61 Å and none at 5.11 Å, −2.2; 1/3 at 3.30 Å, 7/12 at 3.61 Å and 3/8 at 5.11 Å, −2.2; parallel, 0; all at 3.30 Å, none at 3.61 Å and none at 5.11 Å, +8.2. With each relaxed and with the full k-points, the best other state (half at 3.30 Å, half at 3.61 Å and 5/8 at 5.11 Å) lies 2.8 meV per Mn higher. The list leaves out further states, from −2.1 up. In the list, the states at 0 and +8.2 are metals.", "Parallel spins gain 92 meV per Mn on leaving the crystal's symmetry, under which the electrons share a degenerate level's orbitals equally. That comes from filling some of those orbitals rather than others, together with the distortion, and mostly from the filling if the atoms hardly move.", "Another order, which lay 2.9 meV per Mn below parallel spins in the rougher runs, has no final run on this state's structure. So their lead may be smaller, and none is counted.", "Band gap (r²SCAN): 0.87 eV, direct, at Γ. Both edges belong to the majority spin."], "on_the_method": {"caveats": ["Another order, which lay 2.9 meV per Mn below parallel spins in the rougher runs, has no final run on this state's structure. So their lead may be smaller, and none is counted."]}}, "run_times": {"this_calculation": ["The learned potential PET-OMat, first guess at the structure, which DFT may not use (80 atoms): 8 s on 4 vCPUs (Intel Xeon).", "r²SCAN single point, 103 runs (spin-polarised): from 10 s to 13 min (both of those: 80 atoms, 3×3×3 k-mesh, light settings) on 16 vCPUs, summing to 3.2 h.", "r²SCAN relaxation, 13 runs (spin-polarised): from 51 s (80 atoms, 4×4×4 k-mesh, 5 steps) to 11 min (160 atoms, 16 k-points, 11 steps) on 16 vCPUs (AMD EPYC), summing to 57 min.", "r²SCAN single point with band energies, 3 runs (80 atoms, 4×4×4 k-mesh, spin-polarised): from 1.8 min (bands at 7 k-points) to 3.3 min (bands at 62 k-points) on 16 vCPUs (AMD EPYC), summing to 8.2 min.", "Together these used 69 vCPU-hours."]}}